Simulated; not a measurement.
{"formula": "Cd5Te4S", "space_group": "R3m", "property": "lattice thermal conductivity", "of": {"temperature_K": 600}, "method": {"name": "the phonons' Boltzmann equation with three-phonon, four-phonon and isotope scattering, and wave-like tunnelling between branches, on forces from r²SCAN+rVV10", "program": "The DFT code, phono3py 4.13 and FourPhonon 1.3, with our own scripts for the force constants", "known_error": "In our tests near 300 K, some in PBEsol, crystals that were too anharmonic for this method or had imaginary modes came out at 0.3 to 4 times the measured value."}, "notes": ["Te and S are ordered here on sites with like surroundings, over which a real sample may mix them at random. The conductivity is the ordered model's. Scattering by disorder is left out, so the disordered alloy's may be several times lower, above all where it mixes unlike masses.", "An element's sites are numbered in the order in which the structure lists them.", "Wavevectors q are in the reciprocal axes of the conventional cell.", "The values leave out spin–orbit coupling.", "The remaining notes are on the crystal's structure and ground state.", "Without spin–orbit coupling, a narrow gap in r²SCAN+rVV10 of a compound of Sb, Te, Hg or Tl can be too wide as well as too narrow.", "With spin–orbit coupling a gap in r²SCAN+rVV10 is usually too narrow, so it needn't be nearer the real one than the gap without."], "caution": "Some of these results are doubtful; see the notes after them.", "structure": {"cell": {"a": 4.513, "c": 55.361}, "sites": [["Cd", "3a", 0, 0, 0], ["Cd", "3a", 0, 0, 0.1949], ["Cd", "3a", 0, 0, 0.3898], ["Cd", "3a", 0, 0, 0.5974], ["Cd", "3a", 0, 0, 0.7923], ["Te", "3a", 0, 0, 0.1441], ["Te", "3a", 0, 0, 0.5466], ["Te", "3a", 0, 0, 0.7416], ["Te", "3a", 0, 0, 0.949], ["S", "3a", 0, 0, 0.3441]], "relaxed_in": "r²SCAN+rVV10", "starting_structure": "a calculated one from the Materials Project"}, "values": {"conductivity_W_per_m_K": null}, "ground_state": {"method": "r²SCAN+rVV10", "program": "dft", "energy_above_hull_meV_per_atom": 31, "magnetic_order": "none"}, "notes_on_the_results": {"notes": ["The conductivity isn't settled, since in displacements as large as thermal motion's at 600 K the cubic forces are 34.9% of the harmonic ones, and we trust force constants of the lattice at rest only up to 30%. Its phonons' widths are on average 8.0% of their frequencies. The fitted force constants give no imaginary phonon.", "The solution itself came to 1.31 W/(m K), as a mean over directions. That and the figures below may be far off, and count as no values. In our tests, crystals that were too anharmonic mostly came out at 0.4 to 0.9 times their measured conductivities, but CuI at 4 times. The force constants were fitted to the forces in 142 randomly displaced supercells, with Born charges found by perturbation theory with r²SCAN.", "By direction, the solution came to 1.35 W/(m K) in the plane of a and b, and 1.23 along c.", "The heat capacity is 1.26 MJ/(m³ K). In displacements as large as classical thermal motion's, the cubic forces are 35% of the harmonic ones. The strongest bonds set that figure, which says little of a loosely held atom. Over all the modes, most of which carry little heat, the phonons' widths are on average 8.0% of their frequencies, and would be 4.3% without four-phonon scattering. Four-phonon collisions make 44% of the scattering of those that carry the heat.", "Half of the heat is carried by phonons below 21 cm⁻¹, and nine tenths below 60, in a spectrum that reaches 281 and whose widest gap runs from 225 to 257. Half is carried by free paths of over 37 nm, in modes that hold 0.78% of the heat capacity. Half is carried by phonons that are faster than 1.6 km/s, and half by those that live longer than 24 ps. These medians follow whichever modes still carry the heat, so more scattering can raise them.", "By frequency, in steps of 10 cm⁻¹ from zero, the shares of the heat are 14, 32, 22, 10, 8, 3, 1, 2 and 2%, with 4% above 90. By branch, counted from the lowest at each wavevector, the first 6 carry 22, 25, 13, 3, 3 and 5%, and the other 24 together 28%.", "These are the 8 modes with the largest shares of the heat on this mesh of 867 wavevectors, each with its number of equivalent wavevectors, its frequency, speed and lifetime, and their joint share: branch 3 at q = (1/17, 0, 0), ×6, 18 cm⁻¹, 3.5 km/s, 46 ps, 7.0%; branch 2 at q = (1/17, 0, 0), ×6, 8 cm⁻¹, 1.6 km/s, 150 ps, 5.0%; branch 1 at q = (1/17, 0, 0), ×6, 7 cm⁻¹, 1.6 km/s, 150 ps, 4.8%; branch 2 at q = (0, 1/17, 1), ×6, 16 cm⁻¹, 2.0 km/s, 52 ps, 2.7%; branch 2 at q = (1/17, 1/17, 1), ×12, 17 cm⁻¹, 1.8 km/s, 38 ps, 2.5%; branch 1 at q = (1/17, 1/17, 1), ×12, 16 cm⁻¹, 1.7 km/s, 45 ps, 2.5%; branch 2 at q = (1/17, 0, 1), ×6, 13 cm⁻¹, 1.5 km/s, 72 ps, 2.1%; branch 6 at q = (1/17, 0, 1), ×6, 25 cm⁻¹, 3.1 km/s, 17 ps, 2.1%. The modes nearest Γ also stand for the longer waves that the mesh misses, so their shares, and those of the lowest frequencies, depend on the mesh. The four-phonon rates are sampled at random, so the lifetime and share of a mode that is scattered mostly that way can be far off.", "It would be 110% higher without four-phonon scattering, the same with one isotope of each element, and the same by relaxation times, which treat every collision as resisting the flow. The rise without four-phonon scattering is more than those collisions' share suggests, partly since it rests on modes with little other scattering, which are sampled coarsely. Tunnelling between modes gives 11% of it, or 0.14 W/(m K), which is left out of the shares of the heat above. Our own correction for the longest sound waves, which phono3py's mesh samples poorly, gives 12% of the conductivity. In grains of 100 nm, whose walls scatter every phonon, it is 0.91 W/(m K), or 69% as much. Of the heat in those grains, tunnelling aside, half is carried below 28 cm⁻¹ and nine tenths below 81, and the lowest three branches carry 47%. With the bulk crystal's tunnelling, the conductivity within such a grain is 0.96 W/(m K) along a, 0.96 along b and 0.83 along c. Tunnelling isn't calculated again for the mean values without four-phonon scattering, with one isotope of each element and in grains, but is held at 0.14 W/(m K).", "By the fitted force constants, the lowest optical mode at Γ is 20 cm⁻¹, moving the atoms mostly perpendicular to c, with 52% of its kinetic energy on Cd (20% on Cd3 and 16% on Cd2) and 47% on Te (20% on Te3 and 16% on Te2); and the lowest mode of the waves that double the cell, at q = (0, 0, 3/2), is 12 cm⁻¹, moving the atoms mostly perpendicular to c, with 52% of its kinetic energy on Te (22% on Te1 and 18% on Te2) and 48% on Cd (20% on Cd5 and 17% on Cd2). Under 40 cm⁻¹ the fit can be off by tens of cm⁻¹, and can hide a weak instability.", "At 600 K its phonons are strongly damped. Heat then also shifts their frequencies, which is left out, and can change the value by a third or more.", "A separate calculation of its harmonic spectrum, by frozen waves, found no imaginary mode at its own wavevectors."]}, "run_times": {"this_property": ["Drawing of randomly displaced supercells: 2 s on 4 vCPUs (AMD EPYC).", "r²SCAN+rVV10 single point, 102 runs: from 15 s (40 atoms, 4 k-points) to 2.5 min (50 atoms, 20 k-points) on 4 vCPUs, summing to 74 min.", "r²SCAN+rVV10 single point, 3 runs: from 3 s (40 atoms, 12 k-points) to 4 s (50 atoms, 20 k-points) on one H100 GPU, summing to 11 s.", "r²SCAN+rVV10 single point, 41 runs: from 8 s (40 atoms, 4 k-points) to 34 s (40 atoms, 12 k-points) on 16 vCPUs, summing to 9.8 min.", "r²SCAN DFPT permittivity and Born charges with their ground state (10 atoms, 128 k-points, further k-points of its own for the field's response): 8.9 min on 4 vCPUs (Intel Xeon 6975P-C).", "phono3py and FourPhonon, phonon Boltzmann transport with three-phonon scattering and randomly sampled four-phonon processes, after a fit of force constants to given forces (10 atoms, 867 three-phonon q-points): 5.7 min on 16 vCPUs (Intel Xeon).", "Together these used 9.7 vCPU-hours and 11 s of an H100."]}}